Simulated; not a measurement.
{"formula": "Ni7Sn", "space_group": "Fm-3m", "property": "Bader charges", "method": {"name": "r²SCAN, with Bader's analysis of the density", "program": "our DFT code", "known_error": "In our tests on over 100 crystals, our DFT code's and VASP's mean charges of an element differed by 0.01 e in the median, and by about 0.3 e at most, in perchlorates, where our DFT code's match a calculation with all the electrons."}, "notes": ["Sites are numbered by element in the order of the structure's list, and are given only where an element's atoms differ by 0.05 e or more.", "A Bader charge is not an oxidation state: in a salt it's usually smaller, and in an alloy it also counts how the atoms share the space.", "Our own script averages the atoms' charges, and gives any maximum of the density on a bond between two like atoms of a non-metal or metalloid to those atoms.", "Electrons between the atoms, as in an electride, count as an atom's unless the density has a maximum there.", "The values leave out spin–orbit coupling.", "The remaining notes are on the crystal's structure and ground state.", "r²SCAN can give a metal moments that are too large, or that the real one lacks, and can choose the wrong order."], "values": {"mean_charges_e": {"Ni": -0.08, "Sn": 0.57}, "charges_of_unlike_sites_e": {"Ni1": 0.03, "Ni2": -0.1}, "mean_basin_volumes_Å3": {"Ni": 11.3, "Sn": 13.9}}, "structure": {"cell": {"a": 7.195}, "sites": [["Ni", "4a", 0, 0, 0], ["Ni", "24d", 0, 0.25, 0.25], ["Sn", "4b", 0.5, 0.5, 0.5]], "relaxed_in": "r²SCAN", "starting_structure": "a calculated one from the Alexandria database"}, "ground_state": {"method": "r²SCAN", "program": "our DFT code", "energy_above_hull_meV_per_atom": 73, "magnetic_order": "ferromagnetic"}, "run_times": {"this_property": ["Our DFT code, r²SCAN single point with Bader charges (8 atoms, 1,024 k-points, spin-polarised): 3.4 min on 4 vCPUs (AMD EPYC)."]}}